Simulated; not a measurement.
{"material": "Ir on InAs(110)", "family": "semiconductors under one contact", "design": {"semiconductor": "InAs", "face": "(110)", "contact": "Ir"}, "name": "Ir on InAs(110)", "semiconductor": "InAs", "semiconductor_face": "(110)", "contact": "Ir", "contact_structure": "fcc", "contact_space_group": "Fm-3m", "spin": "none, so any magnetic order is left out", "terminating_element": null, "segregated_element": null, "method": "Periodic cells of alternating semiconductor and contact, each with two interfaces and its own orientation of the contact, which takes the strain. The learned potential PET-MAD chose each cell's endings and arrangement. Our DFT code then relaxed all but the semiconductor's middle in r²SCAN (PAW, 480 eV). A barrier joins r²SCAN's Fermi level to the bulk's HSE06 band edges through the electrostatic potential in that middle, with spin–orbit coupling in the valence edge. It and the interface energy are means of the cell's two interfaces. The interface energy is against the bulk semiconductor and the strained contact, whose strain energy is the learned potential's, at the chemical potentials given, which are in the middle of any range that is left free, and against the pure element for any added atoms. That with no reservoir has each cell at the potentials that favour it least, of those that the two crystals allow. A relaxation has settled once its forces are under 0.12 eV/Å and the next step promises under 0.03 eV, or once they are under 0.35 eV/Å and two steps have gained under 0.03 eV.", "check_against_measurements": {"summary": "The calculated electron barriers were compared with 84 published values, for cleanly laid metals and a few silicides on 16 semiconductors, and their difference between two semiconductors under one contact was 0.42 eV off (root mean square), or 0.38 eV without two partly finished cases. Diamond, SiC, GaN and ZnO were then set aside, as their barriers had been 0.6 to 1.2 eV off in separate checks of changing the contact, and on the other eleven it was 0.30 eV off, against 0.58 eV for predicting none, with barriers that were 0.16 eV too low on average, and nearly 0.4 eV on ZnS, ZnTe and CdTe. The difference between two contacts on one III–V crystal was worse than predicting none, and so was that between two nitrides or other such compounds on Si or Ge. On Ge, counting a later comparison, six of the seven contacts that were calculated under 0.35 eV measure 0.49 to 0.60. The ordered alloys, InAs, GaSb, AlSb, AlP, BP, BAs, BeTe, CdSe, the polar faces of CdS, compound contacts on any of these but Si and Ge, hole barriers, interface energies and the effect of changing the face are unchecked.", "properties": {"electron barrier": {"bar": "missed, with an error in a change of 0.42 eV, against a bar of 0.40 and 1.50 for predicting no change, once two partly finished cases are counted", "least_change_taken_as_resolved": "0.45 eV"}}, "failed": {"a barrier's change between two contacts on one III–V crystal": "an error in a change of 0.22 eV, against a bar of 0.40 and 0.17 for predicting no change", "a barrier's change between two nitrides or other such compounds on Si or Ge": "an error in a change of 0.36 eV, against a bar of 0.40 and 0.26 for predicting no change"}}, "notes": ["arsenic's chemical potential is against its layers as r²SCAN relaxed them, which lie much further apart than in grey arsenic", "every interface is clean and at 0 K; the search lets the outer 3 to 4 Å of each crystal mix, which for a reactive metal can take up most or all of the contact, as that may be only 11 Å thick", "the search is short and can miss the lowest arrangement, and the barriers have no image lowering or band bending", "the k-mesh is shifted to leave out the zone's centre, so states at a band's very edge aren't sampled; a negative barrier means that the Fermi level lies in the band, and its size is rough", "VASP supplied the band edges' small steps from the k-mesh to the true extrema, and the spin–orbit shift"], "caution": "Some of these results are doubtful; see the notes after them.", "electron_barrier_eV": -0.57, "hole_barrier_eV": 0.82, "hse06_band_gap_eV": 0.25, "interface_energy_J_per_m2": 1.09, "interface_energy_with_no_reservoir_J_per_m2": 1.13, "values_are": "means over the cells", "cells_without_a_result": 0, "barrier_standard_error_eV": 0.08, "barrier_standard_error_is": "from these cells' scatter", "chemical_potentials_against_the_elements_eV": {"In": -0.39, "As": -0.39, "Ir": 0.0}, "cells": [{"contact_face": "(111)", "contact_strains_percent": [4.3, -1.2], "area_angstrom2": 105.5, "formula": "As50In49Ir96", "electron_barrier_eV": -0.73, "hole_barrier_eV": 0.98, "interface_energy_J_per_m2": 1.16, "k_mesh": [4, 2, 1], "largest_force_eV_per_angstrom": 0.094, "relaxation_settled": true, "thickest_mixed_layer_angstrom": 0.0, "contact_atoms": 96, "contact_atoms_over_3.6_angstrom_from_the_semiconductors": 64, "structure_from_the_learned_potential": {"lattice_angstrom": [[4.319, 6.108, 0.0], [-12.957, 6.108, 0.0], [-1.498, -2.406, 39.592]], "species": ["Ir", "Ir", "Ir", "Ir", "Ir", "Ir", "Ir", "Ir", "Ir", "Ir", "Ir", "Ir", "Ir", "Ir", "Ir", "Ir", "Ir", "Ir", "Ir", "Ir", "Ir", "Ir", "Ir", "Ir", "Ir", "Ir", "Ir", "Ir", "Ir", "Ir", "Ir", "Ir", "As", "As", "As", "As", "As", "As", "In", "In", "In", "In", "In", "As", "In", "In", "As", "As", "In", "As", "As", "As", "As", "In", "In", "In", "As", "In", "In", "As", "In", "As", "In", "As", "In", "As", "In", "As", "In", "As", "In", "As", "In", "As", "In", "As", "In", "As", "In", "As", "In", "As", "In", "As", "In", "As", "In", "As", "In", "As", "In", "As", "In", "As", "In", "As", "In", "As", "In", "As", "In", "As", "In", "As", "In", "As", "In", "As", "In", "In", "In", "As", "As", "As", "As", "In", "As", "In", "In", "As", "As", "In", "In", "In", "In", "In", "In", "As", "As", "As", "As", "Ir", "Ir", "Ir", "Ir", "Ir", "Ir", "Ir", "Ir", "Ir", "Ir", "Ir", "Ir", "Ir", "Ir", "Ir", "Ir", "Ir", "Ir", "Ir", "Ir", "Ir", "Ir", "Ir", "Ir", "Ir", "Ir", "Ir", "Ir", "Ir", "Ir", "Ir", "Ir", "Ir", "Ir", "Ir", "Ir", "Ir", "Ir", "Ir", "Ir", "Ir", "Ir", "Ir", "Ir", "Ir", "Ir", "Ir", "Ir", "Ir", "Ir", "Ir", "Ir", "Ir", "Ir", "Ir", "Ir", "Ir", "Ir", "Ir", "Ir", "Ir", "Ir", "Ir", "Ir"], "cartesian_positions_angstrom": [[-6.687, 10.514, -16.54], [-6.432, 3.262, -16.533], [-10.212, 7.086, -16.522], [-0.212, 7.486, -16.517], [-1.836, 2.126, -16.507], [-1.009, 4.789, -16.522], [-8.299, 5.191, -16.519], [-5.606, 5.936, -16.499], [-4.81, 8.608, -16.519], [0.052, 0.215, -16.51], [-2.896, 6.714, -16.506], [-7.496, 7.855, -16.501], [0.879, 2.906, -16.481], [-9.399, 9.755, -16.477], [-3.728, 4.007, -16.47], [1.695, 5.562, -16.454], [-2.541, 5.188, -14.36], [0.123, 5.96, -14.345], [-3.677, 9.767, -14.348], [-8.223, 10.911, -14.326], [-9.816, 5.586, -14.321], [-11.729, 7.472, -14.31], [-9.053, 8.222, -14.299], [2.89, 6.721, -14.279], [-4.423, 7.087, -14.272], [-0.638, 3.3, -14.266], [-7.135, 6.354, -14.255], [-5.257, 4.43, -14.26], [-1.804, 7.822, -14.222], [-6.321, 8.965, -14.243], [-3.336, 2.564, -14.107], [2.063, 4.064, -14.007], [-6.676, 10.582, -12.516], [-6.565, 3.379, -12.504], [-0.253, 7.442, -12.4], [-1.675, 2.171, -12.385], [-10.589, 8.308, -12.376], [-5.935, 7.474, -12.345], [-3.816, 5.349, -12.107], [0.194, 4.632, -12.064], [3.465, 5.397, -11.998], [-8.534, 6.117, -11.974], [-6.441, 9.195, -9.947], [-8.644, 4.763, -9.697], [-6.454, 3.301, -9.704], [-2.157, 2.889, -9.685], [-8.74, 10.63, -9.652], [-4.167, 4.605, -9.65], [-10.768, 8.969, -9.574], [0.023, 4.361, -9.529], [-6.441, 7.735, -7.672], [-2.158, 7.709, -7.668], [-2.198, 1.445, -7.531], [4.27, 6.071, -7.512], [-0.062, 6.123, -7.514], [-4.308, 6.195, -7.494], [-10.798, 7.491, -7.468], [-8.541, 6.163, -7.47], [-6.478, 9.162, -5.399], [-8.638, 4.581, -5.399], [-6.478, 3.054, -5.399], [-4.319, 4.581, -5.399], [-10.797, 9.162, -5.399], [-8.638, 10.689, -5.399], [-2.16, 3.054, -5.399], [0.0, 4.581, -5.399], [-8.638, 6.108, -3.239], [-6.478, 7.635, -3.239], [-4.319, 6.108, -3.239], [-2.16, 7.635, -3.239], [-12.957, 6.108, -3.239], [-10.797, 7.635, -3.239], [0.0, 6.108, -3.239], [-2.16, 1.527, -3.239], [-6.478, 9.162, -1.08], [-8.638, 4.581, -1.08], [-6.478, 3.054, -1.08], [-4.319, 4.581, -1.08], [2.16, 3.054, -1.08], [-8.638, 10.689, -1.08], [-2.16, 3.054, -1.08], [0.0, 4.581, -1.08], [-8.638, 6.108, 1.08], [-6.478, 7.635, 1.08], [-4.319, 6.108, 1.08], [-2.16, 7.635, 1.08], [-12.957, 6.108, 1.08], [-10.797, 7.635, 1.08], [0.0, 6.108, 1.08], [-2.16, 1.527, 1.08], [-6.478, 9.162, 3.239], [-8.638, 4.581, 3.239], [-6.478, 3.054, 3.239], [-4.319, 4.581, 3.239], [-10.797, 9.162, 3.239], [-8.638, 10.689, 3.239], [-2.16, 3.054, 3.239], [0.0, 4.581, 3.239], [-8.638, 6.108, 5.399], [-6.478, 7.635, 5.399], [-4.319, 6.108, 5.399], [-2.16, 7.635, 5.399], [-12.957, 6.108, 5.399], [-10.797, 7.635, 5.399], [0.0, 6.108, 5.399], [-2.16, 1.527, 5.399], [-6.532, 3.132, 7.452], [-0.014, 4.485, 7.501], [-2.195, 3.029, 7.53], [-10.74, 9.182, 7.528], [-6.473, 9.144, 7.557], [-4.331, 4.551, 7.566], [-8.669, 4.606, 7.588], [-8.594, 10.718, 7.646], [-2.258, 7.684, 9.546], [-0.182, 5.989, 9.596], [-2.281, 1.367, 9.627], [-8.599, 6.095, 9.739], [-4.322, 5.99, 9.75], [-10.717, 7.666, 9.73], [-6.415, 7.624, 9.772], [0.019, 0.044, 9.816], [-9.794, 8.54, 12.033], [-1.364, 5.409, 12.038], [-2.468, 8.395, 12.049], [-2.598, 2.017, 12.099], [-5.705, 8.64, 12.1], [-4.544, 4.579, 12.364], [-8.881, 11.385, 12.442], [-8.836, 5.425, 12.463], [0.277, 3.125, 12.48], [-2.833, 3.998, 14.037], [-8.482, 9.671, 14.158], [-5.842, 10.436, 14.19], [-9.313, 7.026, 14.239], [-5.53, 3.214, 14.228], [-3.945, 8.508, 14.27], [2.541, 5.528, 14.281], [-0.95, 2.038, 14.282], [-12.011, 6.257, 14.287], [-1.997, 6.683, 14.296], [-4.769, 5.915, 14.318], [-7.385, 5.134, 14.319], [-0.082, 4.755, 14.322], [1.769, 2.805, 14.341], [0.644, 7.36, 14.346], [-6.634, 7.764, 14.39], [-2.499, 2.455, 16.456], [-1.689, 5.089, 16.456], [-7.08, 3.563, 16.464], [-7.344, 10.827, 16.46], [-10.032, 10.083, 16.476], [-10.84, 7.392, 16.491], [-8.192, 8.155, 16.495], [-3.558, 7.012, 16.489], [-5.462, 8.932, 16.482], [-0.589, 0.532, 16.495], [-4.362, 4.356, 16.486], [-0.864, 7.798, 16.501], [-8.961, 5.482, 16.498], [1.021, 5.867, 16.524], [-6.277, 6.24, 16.534], [0.206, 3.2, 16.539], [2.19, 7.018, 18.678], [1.386, 4.34, 18.68], [0.562, 1.653, 18.669], [-4.025, 2.816, 18.679], [-0.528, 6.237, 18.696], [-1.34, 3.569, 18.67], [-2.4, 8.151, 18.688], [-3.214, 5.482, 18.673], [-4.305, 10.038, 18.659], [-5.096, 7.401, 18.683], [-5.912, 4.706, 18.68], [-10.502, 5.85, 18.665], [-6.999, 9.303, 18.668], [-7.823, 6.62, 18.696], [-8.884, 11.203, 18.703], [-9.685, 8.549, 18.689], [0.636, 7.365, 20.897], [-0.164, 4.697, 20.904], [-0.962, 2.031, 20.907], [-5.571, 3.165, 20.897], [-2.061, 6.614, 20.909], [-2.865, 3.929, 20.892], [-3.938, 8.534, 20.903], [-4.759, 5.836, 20.893], [-5.846, 10.425, 20.893], [-6.655, 7.741, 20.89], [-7.453, 5.073, 20.867], [-12.045, 6.236, 20.887], [-8.537, 9.673, 20.898], [-9.362, 6.976, 20.914], [2.53, 5.473, 20.896], [1.702, 2.765, 20.899]]}, "structure_relaxed_in_r2scan": {"lattice_angstrom": [[4.319, 6.108, 0.0], [-12.957, 6.108, 0.0], [-1.549, -2.421, 39.571]], "species": ["Ir", "Ir", "Ir", "Ir", "Ir", "Ir", "Ir", "Ir", "Ir", "Ir", "Ir", "Ir", "Ir", "Ir", "Ir", "Ir", "Ir", "Ir", "Ir", "Ir", "Ir", "Ir", "Ir", "Ir", "Ir", "Ir", "Ir", "Ir", "Ir", "Ir", "Ir", "Ir", "As", "As", "As", "As", "As", "As", "In", "In", "In", "In", "In", "As", "In", "In", "As", "As", "In", "As", "As", "As", "As", "In", "In", "In", "As", "In", "In", "As", "In", "As", "In", "As", "In", "As", "In", "As", "In", "As", "In", "As", "In", "As", "In", "As", "In", "As", "In", "As", "In", "As", "In", "As", "In", "As", "In", "As", "In", "As", "In", "As", "In", "As", "In", "As", "In", "As", "In", "As", "In", "As", "In", "As", "In", "As", "In", "As", "In", "In", "In", "As", "As", "As", "As", "In", "As", "In", "In", "As", "As", "In", "In", "In", "In", "In", "In", "As", "As", "As", "As", "Ir", "Ir", "Ir", "Ir", "Ir", "Ir", "Ir", "Ir", "Ir", "Ir", "Ir", "Ir", "Ir", "Ir", "Ir", "Ir", "Ir", "Ir", "Ir", "Ir", "Ir", "Ir", "Ir", "Ir", "Ir", "Ir", "Ir", "Ir", "Ir", "Ir", "Ir", "Ir", "Ir", "Ir", "Ir", "Ir", "Ir", "Ir", "Ir", "Ir", "Ir", "Ir", "Ir", "Ir", "Ir", "Ir", "Ir", "Ir", "Ir", "Ir", "Ir", "Ir", "Ir", "Ir", "Ir", "Ir", "Ir", "Ir", "Ir", "Ir", "Ir", "Ir", "Ir", "Ir"], "cartesian_positions_angstrom": [[-6.661, 10.527, -16.538], [-6.394, 3.268, -16.539], [-10.18, 7.092, -16.53], [-0.18, 7.496, -16.514], [-1.818, 2.135, -16.518], [-0.996, 4.799, -16.506], [-8.275, 5.196, -16.519], [-5.588, 5.934, -16.511], [-4.78, 8.619, -16.504], [0.089, 0.233, -16.491], [-2.869, 6.723, -16.499], [-7.488, 7.85, -16.494], [0.903, 2.911, -16.488], [-9.354, 9.767, -16.492], [-3.706, 4.015, -16.467], [1.707, 5.543, -16.468], [-2.53, 5.181, -14.352], [0.142, 5.958, -14.352], [-3.649, 9.775, -14.385], [-8.217, 10.913, -14.335], [-9.804, 5.57, -14.329], [-11.698, 7.473, -14.343], [-9.044, 8.22, -14.318], [2.881, 6.72, -14.321], [-4.422, 7.06, -14.324], [-0.642, 3.272, -14.286], [-7.136, 6.331, -14.282], [-5.252, 4.412, -14.268], [-1.785, 7.824, -14.248], [-6.317, 8.956, -14.235], [-3.325, 2.532, -14.129], [2.054, 4.04, -14.023], [-6.664, 10.578, -12.513], [-6.582, 3.359, -12.493], [-0.26, 7.449, -12.39], [-1.683, 2.154, -12.369], [-10.598, 8.298, -12.339], [-5.934, 7.458, -12.361], [-3.835, 5.349, -12.103], [0.153, 4.619, -12.09], [3.449, 5.376, -12.039], [-8.572, 6.217, -11.973], [-6.461, 9.184, -9.988], [-8.664, 4.774, -9.72], [-6.475, 3.308, -9.718], [-2.215, 2.899, -9.694], [-8.751, 10.658, -9.671], [-4.204, 4.631, -9.625], [-10.791, 9.0, -9.602], [-0.023, 4.362, -9.547], [-6.462, 7.751, -7.639], [-2.164, 7.715, -7.642], [-2.207, 1.459, -7.514], [4.263, 6.078, -7.539], [-0.071, 6.119, -7.55], [-4.329, 6.211, -7.495], [-10.804, 7.516, -7.467], [-8.552, 6.153, -7.501], [-6.478, 9.162, -5.399], [-8.638, 4.581, -5.399], [-6.478, 3.054, -5.399], [-4.319, 4.581, -5.399], [-10.797, 9.162, -5.399], [-8.638, 10.689, -5.399], [-2.16, 3.054, -5.399], [0.0, 4.581, -5.399], [-8.638, 6.108, -3.239], [-6.478, 7.635, -3.239], [-4.319, 6.108, -3.239], [-2.16, 7.635, -3.239], [-12.957, 6.108, -3.239], [-10.797, 7.635, -3.239], [0.0, 6.108, -3.239], [-2.16, 1.527, -3.239], [-6.478, 9.162, -1.08], [-8.638, 4.581, -1.08], [-6.478, 3.054, -1.08], [-4.319, 4.581, -1.08], [2.16, 3.054, -1.08], [-8.638, 10.689, -1.08], [-2.16, 3.054, -1.08], [0.0, 4.581, -1.08], [-8.638, 6.108, 1.08], [-6.478, 7.635, 1.08], [-4.319, 6.108, 1.08], [-2.16, 7.635, 1.08], [-12.957, 6.108, 1.08], [-10.797, 7.635, 1.08], [0.0, 6.108, 1.08], [-2.16, 1.527, 1.08], [-6.478, 9.162, 3.239], [-8.638, 4.581, 3.239], [-6.478, 3.054, 3.239], [-4.319, 4.581, 3.239], [-10.797, 9.162, 3.239], [-8.638, 10.689, 3.239], [-2.16, 3.054, 3.239], [0.0, 4.581, 3.239], [-8.638, 6.108, 5.399], [-6.478, 7.635, 5.399], [-4.319, 6.108, 5.399], [-2.16, 7.635, 5.399], [-12.957, 6.108, 5.399], [-10.797, 7.635, 5.399], [0.0, 6.108, 5.399], [-2.16, 1.527, 5.399], [-6.515, 3.139, 7.477], [-0.006, 4.494, 7.48], [-2.189, 3.029, 7.554], [-10.727, 9.192, 7.549], [-6.458, 9.14, 7.581], [-4.314, 4.576, 7.555], [-8.659, 4.617, 7.565], [-8.578, 10.73, 7.625], [-2.215, 7.702, 9.557], [-0.165, 5.978, 9.619], [-2.262, 1.37, 9.62], [-8.581, 6.11, 9.745], [-4.281, 5.995, 9.789], [-10.691, 7.695, 9.739], [-6.39, 7.638, 9.78], [0.047, 0.06, 9.825], [-9.759, 8.525, 12.073], [-1.357, 5.403, 12.056], [-2.463, 8.381, 12.078], [-2.588, 2.002, 12.104], [-5.689, 8.65, 12.121], [-4.541, 4.581, 12.355], [-8.866, 11.391, 12.42], [-8.824, 5.426, 12.428], [0.276, 3.123, 12.454], [-2.848, 3.991, 14.084], [-8.486, 9.699, 14.216], [-5.809, 10.465, 14.24], [-9.305, 7.01, 14.257], [-5.524, 3.223, 14.268], [-3.932, 8.535, 14.301], [2.562, 5.54, 14.31], [-0.931, 2.066, 14.304], [-12.026, 6.243, 14.326], [-2.009, 6.682, 14.304], [-4.747, 5.909, 14.338], [-7.398, 5.133, 14.335], [-0.088, 4.74, 14.333], [1.756, 2.801, 14.333], [0.649, 7.377, 14.35], [-6.623, 7.771, 14.383], [-2.493, 2.449, 16.471], [-1.692, 5.088, 16.469], [-7.089, 3.567, 16.472], [-7.344, 10.826, 16.474], [-10.055, 10.068, 16.482], [-10.851, 7.383, 16.48], [-8.179, 8.161, 16.484], [-3.562, 7.022, 16.492], [-5.459, 8.928, 16.496], [-0.597, 0.53, 16.507], [-4.367, 4.354, 16.502], [-0.868, 7.794, 16.488], [-8.956, 5.479, 16.511], [1.025, 5.874, 16.494], [-6.28, 6.234, 16.508], [0.2, 3.197, 16.535], [2.172, 7.008, 18.673], [1.363, 4.336, 18.678], [0.55, 1.648, 18.677], [-4.035, 2.812, 18.684], [-0.542, 6.236, 18.674], [-1.341, 3.57, 18.684], [-2.419, 8.148, 18.691], [-3.238, 5.473, 18.675], [-4.309, 10.04, 18.67], [-5.122, 7.384, 18.681], [-5.932, 4.699, 18.686], [-10.517, 5.853, 18.662], [-7.006, 9.3, 18.669], [-7.832, 6.62, 18.693], [-8.909, 11.191, 18.691], [-9.702, 8.535, 18.681], [0.622, 7.353, 20.887], [-0.175, 4.685, 20.89], [-0.978, 2.021, 20.886], [-5.585, 3.157, 20.885], [-2.061, 6.607, 20.877], [-2.876, 3.92, 20.885], [-3.953, 8.515, 20.884], [-4.765, 5.83, 20.887], [-5.857, 10.414, 20.87], [-6.666, 7.727, 20.884], [-7.469, 5.068, 20.87], [-12.054, 6.226, 20.877], [-8.552, 9.662, 20.874], [-9.371, 6.969, 20.893], [2.518, 5.469, 20.891], [1.705, 2.767, 20.891]]}}, {"contact_face": "(110)", "contact_strains_percent": [-2.7, -2.7], "area_angstrom2": 79.1, "formula": "As41In40Ir72", "electron_barrier_eV": -0.34, "hole_barrier_eV": 0.59, "interface_energy_J_per_m2": 1.18, "rough_electron_barriers_at_the_semiconductors_upper_and_lower_faces_from_the_field_in_its_middle_eV": [-0.4, -0.28], "k_mesh": [4, 4, 1], "largest_force_eV_per_angstrom": 0.043, "relaxation_settled": true, "thickest_mixed_layer_angstrom": 0.7, "contact_atoms": 72, "contact_atoms_over_3.6_angstrom_from_the_semiconductors": 42, "structure_from_the_learned_potential": {"lattice_angstrom": [[4.319, 6.108, 0.0], [-8.638, 6.108, 0.0], [3.635, -3.511, 41.009]], "species": ["Ir", "Ir", "Ir", "Ir", "Ir", "Ir", "Ir", "Ir", "Ir", "Ir", "Ir", "Ir", "Ir", "Ir", "Ir", "Ir", "Ir", "Ir", "Ir", "Ir", "Ir", "Ir", "Ir", "Ir", "As", "In", "In", "In", "As", "As", "As", "In", "In", "As", "As", "In", "In", "As", "As", "In", "In", "As", "As", "In", "In", "As", "In", "As", "In", "As", "In", "As", "In", "As", "In", "As", "In", "As", "In", "As", "In", "As", "In", "As", "In", "As", "In", "As", "In", "As", "In", "As", "In", "As", "In", "As", "In", "As", "In", "As", "As", "As", "As", "In", "In", "In", "In", "In", "In", "As", "As", "As", "As", "As", "In", "As", "In", "In", "In", "In", "In", "As", "As", "Ir", "As", "As", "Ir", "Ir", "Ir", "Ir", "Ir", "Ir", "Ir", "Ir", "Ir", "Ir", "Ir", "Ir", "Ir", "Ir", "Ir", "Ir", "Ir", "Ir", "Ir", "Ir", "Ir", "Ir", "Ir", "Ir", "Ir", "Ir", "Ir", "Ir", "Ir", "Ir", "Ir", "Ir", "Ir", "Ir", "Ir", "Ir", "Ir", "Ir", "Ir", "Ir", "Ir", "Ir", "Ir", "Ir", "Ir", "Ir", "Ir"], "cartesian_positions_angstrom": [[-3.306, 5.966, -16.744], [-3.31, 10.545, -16.728], [-1.14, 9.033, -16.724], [1.016, 7.493, -16.72], [-1.14, 4.444, -16.719], [3.171, 5.95, -16.707], [1.032, 2.925, -16.685], [-5.458, 7.511, -16.688], [-1.137, 2.149, -15.405], [-1.135, 6.734, -15.367], [-3.303, 3.685, -15.338], [-5.465, 5.206, -15.333], [-7.622, 6.72, -15.324], [-3.292, 8.265, -15.329], [1.009, 5.198, -15.302], [-5.462, 9.802, -15.269], [-3.291, 5.994, -14.007], [-3.277, 10.55, -13.964], [-1.136, 9.007, -13.962], [1.036, 7.513, -13.953], [-1.147, 4.438, -13.941], [-5.444, 7.5, -13.92], [3.176, 6.005, -13.919], [0.95, 2.843, -13.839], [-1.311, 2.254, -12.647], [-5.27, 5.11, -12.319], [1.163, 5.106, -12.292], [-3.445, 8.37, -12.244], [-1.928, 5.709, -12.044], [-0.356, 7.808, -12.001], [-6.716, 7.857, -11.896], [-4.068, 11.78, -11.688], [-2.098, 3.163, -9.976], [-4.478, 4.482, -9.814], [0.168, 4.643, -9.788], [-2.262, 8.929, -9.655], [-6.408, 9.162, -9.513], [-4.278, 10.672, -9.389], [-2.177, 1.677, -7.687], [-4.324, 5.993, -7.612], [0.084, 6.122, -7.571], [-2.161, 7.497, -7.498], [-6.443, 7.553, -7.483], [-0.074, 0.141, -7.42], [-2.16, 9.162, -5.399], [-4.319, 4.581, -5.399], [-6.478, 9.162, -5.399], [-4.319, 10.689, -5.399], [-2.16, 3.054, -5.399], [0.0, 4.581, -5.399], [-4.319, 6.108, -3.239], [-2.16, 7.635, -3.239], [-8.638, 6.108, -3.239], [-6.478, 7.635, -3.239], [0.0, 6.108, -3.239], [-2.16, 1.527, -3.239], [-2.16, 9.162, -1.08], [-4.319, 4.581, -1.08], [-6.478, 9.162, -1.08], [-4.319, 10.689, -1.08], [-2.16, 3.054, -1.08], [0.0, 4.581, -1.08], [-4.319, 6.108, 1.08], [-2.16, 7.635, 1.08], [-8.638, 6.108, 1.08], [-6.478, 7.635, 1.08], [0.0, 6.108, 1.08], [-2.16, 1.527, 1.08], [-2.16, 9.162, 3.239], [-4.319, 4.581, 3.239], [-6.478, 9.162, 3.239], [-4.319, 10.689, 3.239], [-2.16, 3.054, 3.239], [0.0, 4.581, 3.239], [-4.319, 6.108, 5.399], [-2.16, 7.635, 5.399], [-8.638, 6.108, 5.399], [-6.478, 7.635, 5.399], [0.0, 6.108, 5.399], [-2.16, 1.527, 5.399], [-4.351, 4.532, 7.506], [-0.01, 4.551, 7.541], [-4.284, 10.698, 7.549], [-2.173, 3.038, 7.551], [-6.455, 9.186, 7.554], [-2.18, 9.103, 7.609], [-4.376, 6.098, 9.593], [-8.542, 6.219, 9.61], [-0.058, 6.055, 9.688], [2.139, 7.538, 9.673], [-6.423, 7.764, 9.81], [-2.208, 7.571, 9.823], [-4.513, 4.292, 11.552], [-4.065, 10.783, 11.71], [-2.2, 2.992, 11.763], [-0.051, 4.558, 11.884], [2.338, 3.313, 11.94], [-2.302, 8.776, 12.228], [-4.354, 5.915, 13.493], [-8.018, 5.797, 14.021], [-1.009, 5.788, 14.032], [-5.03, 8.537, 14.362], [-2.341, 2.135, 14.377], [-2.701, 7.762, 14.727], [0.999, 3.811, 15.229], [-1.033, 9.426, 15.389], [-0.164, 1.763, 15.434], [-6.204, 7.001, 15.866], [0.32, 7.222, 15.9], [-1.751, 3.932, 15.959], [-3.968, 10.037, 15.963], [2.542, 5.596, 15.964], [-3.957, 5.443, 16.005], [-1.837, 6.294, 17.265], [-6.173, 9.312, 17.3], [-3.982, 7.761, 17.312], [-6.148, 4.704, 17.328], [0.329, 4.809, 17.381], [-8.292, 6.234, 17.39], [-1.836, 1.681, 17.447], [-3.956, 3.239, 17.472], [-6.141, 7.065, 18.692], [0.305, 7.05, 18.741], [-3.982, 10.057, 18.721], [-1.785, 4.022, 18.743], [-1.84, 8.548, 18.74], [0.348, 2.481, 18.733], [2.483, 5.49, 18.778], [-3.984, 5.523, 18.801], [-3.982, 7.805, 20.15], [-6.154, 4.745, 20.123], [-6.142, 9.319, 20.161], [-8.288, 6.284, 20.11], [0.331, 4.752, 20.17], [-1.824, 1.712, 20.142], [-1.828, 6.285, 20.154], [-3.991, 3.221, 20.167], [-6.149, 7.03, 21.508], [-3.978, 10.103, 21.512], [0.327, 2.449, 21.51], [2.501, 5.52, 21.482], [-1.829, 3.983, 21.524], [0.336, 7.045, 21.518], [-3.993, 5.508, 21.521], [-1.826, 8.569, 21.532], [-8.306, 6.272, 22.887], [-6.143, 9.332, 22.882], [-1.83, 1.697, 22.9], [0.335, 4.751, 22.894], [-3.983, 3.23, 22.903], [-1.829, 6.273, 22.895], [-6.142, 4.75, 22.884], [-3.986, 7.802, 22.883]]}, "structure_relaxed_in_r2scan": {"lattice_angstrom": [[4.319, 6.108, 0.0], [-8.638, 6.108, 0.0], [3.647, -3.534, 41.009]], "species": ["Ir", "Ir", "Ir", "Ir", "Ir", "Ir", "Ir", "Ir", "Ir", "Ir", "Ir", "Ir", "Ir", "Ir", "Ir", "Ir", "Ir", "Ir", "Ir", "Ir", "Ir", "Ir", "Ir", "Ir", "As", "In", "In", "In", "As", "As", "As", "In", "In", "As", "As", "In", "In", "As", "As", "In", "In", "As", "As", "In", "In", "As", "In", "As", "In", "As", "In", "As", "In", "As", "In", "As", "In", "As", "In", "As", "In", "As", "In", "As", "In", "As", "In", "As", "In", "As", "In", "As", "In", "As", "In", "As", "In", "As", "In", "As", "As", "As", "As", "In", "In", "In", "In", "In", "In", "As", "As", "As", "As", "As", "In", "As", "In", "In", "In", "In", "In", "As", "As", "Ir", "As", "As", "Ir", "Ir", "Ir", "Ir", "Ir", "Ir", "Ir", "Ir", "Ir", "Ir", "Ir", "Ir", "Ir", "Ir", "Ir", "Ir", "Ir", "Ir", "Ir", "Ir", "Ir", "Ir", "Ir", "Ir", "Ir", "Ir", "Ir", "Ir", "Ir", "Ir", "Ir", "Ir", "Ir", "Ir", "Ir", "Ir", "Ir", "Ir", "Ir", "Ir", "Ir", "Ir", "Ir", "Ir", "Ir", "Ir", "Ir"], "cartesian_positions_angstrom": [[-3.308, 5.968, -16.741], [-3.316, 10.551, -16.711], [-1.146, 9.033, -16.729], [1.021, 7.495, -16.723], [-1.138, 4.442, -16.716], [3.17, 5.957, -16.718], [1.026, 2.924, -16.697], [-5.462, 7.503, -16.684], [-1.131, 2.148, -15.423], [-1.137, 6.736, -15.387], [-3.307, 3.687, -15.37], [-5.476, 5.209, -15.345], [-7.621, 6.726, -15.355], [-3.293, 8.271, -15.368], [1.014, 5.208, -15.339], [-5.476, 9.811, -15.293], [-3.289, 5.991, -14.009], [-3.284, 10.546, -13.972], [-1.129, 8.998, -13.972], [1.02, 7.515, -13.982], [-1.16, 4.441, -13.974], [-5.45, 7.519, -13.946], [3.181, 6.01, -13.91], [0.959, 2.834, -13.838], [-1.341, 2.252, -12.679], [-5.263, 5.1, -12.344], [1.136, 5.111, -12.332], [-3.42, 8.372, -12.27], [-1.922, 5.713, -12.038], [-0.35, 7.797, -11.99], [-6.706, 7.877, -11.861], [-4.03, 11.803, -11.683], [-2.116, 3.176, -10.011], [-4.497, 4.474, -9.816], [0.168, 4.629, -9.793], [-2.279, 8.899, -9.669], [-6.392, 9.175, -9.514], [-4.263, 10.674, -9.377], [-2.187, 1.689, -7.689], [-4.341, 5.994, -7.631], [0.08, 6.117, -7.585], [-2.171, 7.491, -7.478], [-6.451, 7.566, -7.479], [-0.084, 0.147, -7.427], [-2.16, 9.162, -5.399], [-4.319, 4.581, -5.399], [-6.478, 9.162, -5.399], [-4.319, 10.689, -5.399], [-2.16, 3.054, -5.399], [0.0, 4.581, -5.399], [-4.319, 6.108, -3.239], [-2.16, 7.635, -3.239], [-8.638, 6.108, -3.239], [-6.478, 7.635, -3.239], [0.0, 6.108, -3.239], [-2.16, 1.527, -3.239], [-2.16, 9.162, -1.08], [-4.319, 4.581, -1.08], [-6.478, 9.162, -1.08], [-4.319, 10.689, -1.08], [-2.16, 3.054, -1.08], [0.0, 4.581, -1.08], [-4.319, 6.108, 1.08], [-2.16, 7.635, 1.08], [-8.638, 6.108, 1.08], [-6.478, 7.635, 1.08], [0.0, 6.108, 1.08], [-2.16, 1.527, 1.08], [-2.16, 9.162, 3.239], [-4.319, 4.581, 3.239], [-6.478, 9.162, 3.239], [-4.319, 10.689, 3.239], [-2.16, 3.054, 3.239], [0.0, 4.581, 3.239], [-4.319, 6.108, 5.399], [-2.16, 7.635, 5.399], [-8.638, 6.108, 5.399], [-6.478, 7.635, 5.399], [0.0, 6.108, 5.399], [-2.16, 1.527, 5.399], [-4.348, 4.541, 7.511], [-0.002, 4.546, 7.522], [-4.281, 10.718, 7.556], [-2.173, 3.038, 7.568], [-6.44, 9.18, 7.574], [-2.182, 9.111, 7.607], [-4.373, 6.082, 9.629], [-8.543, 6.24, 9.63], [-0.076, 6.068, 9.654], [2.128, 7.558, 9.691], [-6.409, 7.785, 9.834], [-2.221, 7.591, 9.793], [-4.502, 4.286, 11.59], [-4.075, 10.85, 11.754], [-2.176, 2.974, 11.839], [-0.069, 4.593, 11.835], [2.332, 3.376, 11.977], [-2.332, 8.797, 12.222], [-4.51, 5.907, 13.568], [-8.056, 5.843, 14.111], [-1.088, 5.878, 13.977], [-5.114, 8.587, 14.386], [-2.28, 2.097, 14.443], [-2.774, 7.788, 14.715], [0.782, 4.063, 15.055], [-1.072, 9.428, 15.434], [-0.058, 1.88, 15.533], [-6.181, 6.994, 15.866], [0.337, 7.174, 15.936], [-1.751, 3.958, 15.944], [-3.971, 10.017, 15.999], [2.525, 5.55, 16.004], [-3.935, 5.444, 16.054], [-1.832, 6.273, 17.324], [-6.158, 9.3, 17.356], [-3.973, 7.736, 17.342], [-6.132, 4.692, 17.367], [0.349, 4.756, 17.385], [-8.287, 6.217, 17.392], [-1.82, 1.66, 17.46], [-3.934, 3.212, 17.456], [-6.136, 7.03, 18.706], [0.32, 7.022, 18.749], [-3.976, 10.038, 18.722], [-1.773, 4.005, 18.746], [-1.825, 8.534, 18.79], [0.349, 2.45, 18.776], [2.487, 5.472, 18.778], [-3.97, 5.501, 18.793], [-3.976, 7.783, 20.161], [-6.146, 4.717, 20.147], [-6.134, 9.293, 20.163], [-8.28, 6.26, 20.126], [0.34, 4.725, 20.189], [-1.814, 1.688, 20.148], [-1.811, 6.26, 20.172], [-3.981, 3.193, 20.168], [-6.136, 7.009, 21.513], [-3.97, 10.08, 21.515], [0.336, 2.435, 21.522], [2.51, 5.503, 21.496], [-1.822, 3.962, 21.528], [0.35, 7.027, 21.513], [-3.979, 5.491, 21.514], [-1.819, 8.545, 21.543], [-8.299, 6.25, 22.884], [-6.134, 9.314, 22.873], [-1.818, 1.673, 22.895], [0.345, 4.734, 22.9], [-3.972, 3.208, 22.897], [-1.819, 6.245, 22.892], [-6.134, 4.734, 22.882], [-3.979, 7.778, 22.884]]}}, {"contact_face": "(100)", "contact_strains_percent": [6.6, 0.5], "area_angstrom2": 79.1, "formula": "As40In40Ir69", "electron_barrier_eV": -0.66, "hole_barrier_eV": 0.91, "interface_energy_J_per_m2": 0.9, "k_mesh": [4, 2, 1], "largest_force_eV_per_angstrom": 0.094, "relaxation_settled": true, "thickest_mixed_layer_angstrom": 0.0, "contact_atoms": 69, "contact_atoms_over_3.6_angstrom_from_the_semiconductors": 42, "structure_from_the_learned_potential": {"lattice_angstrom": [[0.0, 6.108, 0.0], [-12.957, 0.0, 0.0], [5.837, -1.096, 41.333]], "species": ["Ir", "Ir", "Ir", "Ir", "Ir", "Ir", "Ir", "Ir", "Ir", "Ir", "Ir", "Ir", "Ir", "Ir", "Ir", "Ir", "Ir", "Ir", "Ir", "Ir", "As", "As", "As", "In", "In", "In", "In", "In", "As", "As", "In", "In", "As", "As", "As", "In", "As", "In", "In", "In", "As", "In", "As", "In", "As", "In", "As", "In", "As", "In", "As", "In", "As", "In", "As", "In", "As", "In", "As", "In", "As", "In", "As", "In", "As", "In", "As", "In", "As", "In", "As", "In", "As", "In", "As", "In", "As", "As", "In", "In", "As", "In", "In", "As", "As", "As", "In", "As", "In", "As", "In", "In", "As", "In", "In", "As", "As", "As", "As", "In", "Ir", "Ir", "Ir", "Ir", "Ir", "Ir", "Ir", "Ir", "Ir", "Ir", "Ir", "Ir", "Ir", "Ir", "Ir", "Ir", "Ir", "Ir", "Ir", "Ir", "Ir", "Ir", "Ir", "Ir", "Ir", "Ir", "Ir", "Ir", "Ir", "Ir", "Ir", "Ir", "Ir", "Ir", "Ir", "Ir", "Ir", "Ir", "Ir", "Ir", "Ir", "Ir", "Ir", "Ir", "Ir", "Ir", "Ir", "Ir", "Ir"], "cartesian_positions_angstrom": [[-1.53, 4.48, -15.976], [-2.963, 0.711, -15.965], [-0.272, 1.989, -15.932], [-6.791, 1.971, -15.923], [-10.665, 3.203, -15.911], [-12.006, 5.603, -15.918], [-4.255, 3.182, -15.912], [-5.498, 5.697, -15.914], [-8.102, 4.43, -15.844], [-9.351, 0.773, -15.838], [-2.245, 2.59, -14.268], [-3.514, 5.005, -14.152], [-6.134, 3.826, -14.079], [-11.351, 1.351, -14.084], [-0.996, 0.185, -14.047], [-10.136, 5.02, -13.983], [-12.631, 3.802, -13.989], [-7.327, 0.196, -13.956], [-4.794, 1.393, -13.964], [-8.712, 2.618, -13.935], [-1.7, 4.299, -12.608], [-10.715, 3.007, -12.482], [-6.738, 2.12, -12.441], [-5.21, 5.433, -12.115], [-12.097, 5.905, -12.033], [-2.694, 1.198, -12.036], [-8.492, 5.201, -11.937], [-2.172, 3.037, -9.89], [-4.4, 4.565, -9.755], [-12.942, 4.732, -9.741], [-6.437, 2.881, -9.693], [-10.85, 3.162, -9.645], [-8.561, 4.456, -9.514], [-2.161, 1.595, -7.61], [-10.812, 1.52, -7.596], [-4.263, 6.086, -7.554], [-6.444, 1.449, -7.527], [-0.037, 0.04, -7.511], [-8.641, 0.046, -7.483], [-10.797, 3.054, -5.399], [0.0, 4.581, -5.399], [-6.478, 3.054, -5.399], [-8.638, 4.581, -5.399], [-2.16, 3.054, -5.399], [-4.319, 4.581, -5.399], [-8.638, 0.0, -3.239], [-10.797, 1.527, -3.239], [-4.319, 0.0, -3.239], [-6.478, 1.527, -3.239], [0.0, 0.0, -3.239], [-2.16, 1.527, -3.239], [-6.478, 3.054, -1.08], [-8.638, 4.581, -1.08], [-2.16, 3.054, -1.08], [-4.319, 4.581, -1.08], [-10.797, 3.054, -1.08], [0.0, 4.581, -1.08], [-4.319, 0.0, 1.08], [-6.478, 1.527, 1.08], [0.0, 0.0, 1.08], [-2.16, 1.527, 1.08], [-8.638, 0.0, 1.08], [-10.797, 1.527, 1.08], [-2.16, 3.054, 3.239], [-4.319, 4.581, 3.239], [-10.797, 3.054, 3.239], [0.0, 4.581, 3.239], [-6.478, 3.054, 3.239], [-8.638, 4.581, 3.239], [0.0, 0.0, 5.399], [-2.16, 1.527, 5.399], [-8.638, 0.0, 5.399], [-10.797, 1.527, 5.399], [-4.319, 0.0, 5.399], [-6.478, 1.527, 5.399], [-2.182, 3.072, 7.53], [-12.961, 4.559, 7.537], [-4.354, 4.573, 7.552], [-10.773, 3.071, 7.532], [-6.508, 3.027, 7.569], [-8.622, 4.591, 7.587], [-4.376, 0.073, 9.622], [-12.958, 0.07, 9.594], [-10.743, 1.439, 9.64], [-2.188, 1.527, 9.705], [-6.514, 1.584, 9.818], [-8.594, 6.038, 9.79], [-12.896, 4.49, 11.63], [-2.231, 3.227, 11.694], [-4.352, 4.745, 11.812], [-10.805, 2.898, 11.774], [-6.569, 3.077, 12.052], [-8.779, 4.556, 12.027], [-3.563, 6.01, 14.024], [-12.693, 4.997, 14.113], [-7.231, 1.323, 14.361], [-11.236, 2.072, 14.461], [-2.265, 3.135, 14.495], [-6.138, 4.412, 14.66], [-9.069, 5.26, 14.647], [-5.548, 0.312, 15.957], [-0.309, 2.689, 15.938], [-1.688, 5.145, 15.977], [-9.296, 1.57, 15.968], [-4.195, 3.942, 16.011], [-10.799, 3.919, 16.06], [-2.922, 1.477, 16.079], [-11.889, 0.317, 16.11], [-6.772, 2.729, 16.229], [-0.951, 0.87, 17.863], [-12.686, 4.517, 17.871], [-9.957, 5.803, 17.852], [-4.817, 2.092, 17.921], [-8.75, 3.373, 17.859], [-6.114, 4.617, 17.924], [-3.594, 5.734, 17.91], [-7.475, 0.786, 17.904], [-2.22, 3.322, 17.913], [-11.263, 2.128, 17.944], [-9.354, 1.513, 19.774], [-8.11, 5.136, 19.761], [-6.788, 2.72, 19.721], [-12.003, 0.245, 19.737], [-10.67, 3.985, 19.752], [-2.889, 1.479, 19.741], [-1.602, 5.165, 19.769], [-0.293, 2.702, 19.781], [-5.443, 0.313, 19.808], [-4.183, 3.937, 19.81], [-9.998, 5.805, 21.64], [-8.738, 3.337, 21.653], [-7.406, 0.897, 21.64], [-12.641, 4.54, 21.654], [-11.335, 2.106, 21.635], [-3.528, 5.781, 21.676], [-2.271, 3.327, 21.659], [-0.931, 0.881, 21.663], [-6.148, 4.536, 21.633], [-4.818, 2.117, 21.688], [-10.703, 3.915, 23.509], [-9.383, 1.502, 23.57], [-8.059, 5.193, 23.517], [-0.32, 2.742, 23.567], [-11.946, 0.286, 23.51], [-4.178, 3.958, 23.595], [-2.877, 1.496, 23.561], [-1.639, 5.146, 23.574], [-6.785, 2.706, 23.506], [-5.475, 0.253, 23.572]]}, "structure_relaxed_in_r2scan": {"lattice_angstrom": [[0.0, 6.108, 0.0], [-12.957, 0.0, 0.0], [5.843, -1.118, 41.286]], "species": ["Ir", "Ir", "Ir", "Ir", "Ir", "Ir", "Ir", "Ir", "Ir", "Ir", "Ir", "Ir", "Ir", "Ir", "Ir", "Ir", "Ir", "Ir", "Ir", "Ir", "As", "As", "As", "In", "In", "In", "In", "In", "As", "As", "In", "In", "As", "As", "As", "In", "As", "In", "In", "In", "As", "In", "As", "In", "As", "In", "As", "In", "As", "In", "As", "In", "As", "In", "As", "In", "As", "In", "As", "In", "As", "In", "As", "In", "As", "In", "As", "In", "As", "In", "As", "In", "As", "In", "As", "In", "As", "As", "In", "In", "As", "In", "In", "As", "As", "As", "In", "As", "In", "As", "In", "In", "As", "In", "In", "As", "As", "As", "As", "In", "Ir", "Ir", "Ir", "Ir", "Ir", "Ir", "Ir", "Ir", "Ir", "Ir", "Ir", "Ir", "Ir", "Ir", "Ir", "Ir", "Ir", "Ir", "Ir", "Ir", "Ir", "Ir", "Ir", "Ir", "Ir", "Ir", "Ir", "Ir", "Ir", "Ir", "Ir", "Ir", "Ir", "Ir", "Ir", "Ir", "Ir", "Ir", "Ir", "Ir", "Ir", "Ir", "Ir", "Ir", "Ir", "Ir", "Ir", "Ir", "Ir"], "cartesian_positions_angstrom": [[-1.536, 4.5, -15.968], [-2.964, 0.74, -15.958], [-0.303, 1.988, -15.938], [-6.811, 1.994, -15.897], [-10.684, 3.23, -15.887], [-11.996, 5.648, -15.917], [-4.273, 3.192, -15.91], [-5.509, 5.693, -15.905], [-8.099, 4.465, -15.85], [-9.388, 0.776, -15.848], [-2.266, 2.617, -14.274], [-3.528, 5.022, -14.159], [-6.155, 3.85, -14.055], [-11.362, 1.369, -14.082], [-1.006, 0.191, -14.053], [-10.138, 5.048, -13.973], [-12.656, 3.825, -14.004], [-7.376, 0.214, -13.97], [-4.813, 1.399, -13.957], [-8.731, 2.639, -13.937], [-1.74, 4.287, -12.607], [-10.74, 3.024, -12.495], [-6.746, 2.119, -12.462], [-5.184, 5.423, -12.112], [-12.126, 5.907, -12.053], [-2.691, 1.222, -12.071], [-8.482, 5.183, -11.935], [-2.159, 3.028, -9.919], [-4.396, 4.549, -9.735], [-12.928, 4.726, -9.735], [-6.423, 2.847, -9.728], [-10.844, 3.154, -9.684], [-8.546, 4.417, -9.504], [-2.156, 1.599, -7.595], [-10.8, 1.528, -7.59], [-4.262, 6.087, -7.568], [-6.439, 1.453, -7.517], [-0.02, 0.042, -7.528], [-8.633, 0.038, -7.51], [-10.797, 3.054, -5.399], [0.0, 4.581, -5.399], [-6.478, 3.054, -5.399], [-8.638, 4.581, -5.399], [-2.16, 3.054, -5.399], [-4.319, 4.581, -5.399], [-8.638, 0.0, -3.239], [-10.797, 1.527, -3.239], [-4.319, 0.0, -3.239], [-6.478, 1.527, -3.239], [0.0, 0.0, -3.239], [-2.16, 1.527, -3.239], [-6.478, 3.054, -1.08], [-8.638, 4.581, -1.08], [-2.16, 3.054, -1.08], [-4.319, 4.581, -1.08], [-10.797, 3.054, -1.08], [0.0, 4.581, -1.08], [-4.319, 0.0, 1.08], [-6.478, 1.527, 1.08], [0.0, 0.0, 1.08], [-2.16, 1.527, 1.08], [-8.638, 0.0, 1.08], [-10.797, 1.527, 1.08], [-2.16, 3.054, 3.239], [-4.319, 4.581, 3.239], [-10.797, 3.054, 3.239], [0.0, 4.581, 3.239], [-6.478, 3.054, 3.239], [-8.638, 4.581, 3.239], [0.0, 0.0, 5.399], [-2.16, 1.527, 5.399], [-8.638, 0.0, 5.399], [-10.797, 1.527, 5.399], [-4.319, 0.0, 5.399], [-6.478, 1.527, 5.399], [-2.164, 3.077, 7.551], [-12.95, 4.575, 7.539], [-4.346, 4.575, 7.544], [-10.766, 3.076, 7.553], [-6.5, 3.018, 7.597], [-8.611, 4.596, 7.577], [-4.355, 0.088, 9.624], [-12.935, 0.065, 9.636], [-10.723, 1.446, 9.645], [-2.162, 1.536, 9.713], [-6.495, 1.608, 9.849], [-8.566, 6.041, 9.803], [-12.872, 4.449, 11.625], [-2.226, 3.229, 11.734], [-4.323, 4.765, 11.792], [-10.765, 2.873, 11.821], [-6.536, 3.134, 12.13], [-8.77, 4.581, 12.016], [-3.589, 6.009, 14.046], [-12.699, 4.991, 14.113], [-7.245, 1.328, 14.384], [-11.244, 2.073, 14.475], [-2.274, 3.134, 14.511], [-6.187, 4.399, 14.687], [-9.069, 5.243, 14.674], [-5.542, 0.306, 15.949], [-0.322, 2.687, 15.968], [-1.684, 5.142, 15.968], [-9.295, 1.555, 15.963], [-4.209, 3.936, 16.028], [-10.812, 3.916, 16.045], [-2.907, 1.477, 16.086], [-11.904, 0.317, 16.094], [-6.783, 2.726, 16.259], [-0.967, 0.866, 17.875], [-12.656, 4.533, 17.871], [-9.994, 5.782, 17.861], [-4.824, 2.084, 17.92], [-8.777, 3.324, 17.9], [-6.088, 4.612, 17.929], [-3.589, 5.76, 17.903], [-7.5, 0.796, 17.897], [-2.227, 3.323, 17.902], [-11.286, 2.118, 17.923], [-9.378, 1.487, 19.761], [-8.122, 5.124, 19.748], [-6.784, 2.727, 19.721], [-12.019, 0.236, 19.743], [-10.685, 3.971, 19.739], [-2.894, 1.477, 19.735], [-1.609, 5.167, 19.757], [-0.303, 2.7, 19.746], [-5.461, 0.309, 19.782], [-4.171, 3.934, 19.784], [-10.009, 5.783, 21.628], [-8.75, 3.33, 21.638], [-7.415, 0.886, 21.607], [-12.665, 4.525, 21.633], [-11.347, 2.095, 21.614], [-3.537, 5.774, 21.651], [-2.276, 3.322, 21.636], [-0.933, 0.885, 21.65], [-6.151, 4.536, 21.612], [-4.82, 2.118, 21.662], [-10.732, 3.898, 23.495], [-9.385, 1.502, 23.527], [-8.056, 5.192, 23.483], [-0.34, 2.733, 23.541], [-11.966, 0.273, 23.493], [-4.186, 3.952, 23.554], [-2.883, 1.49, 23.548], [-1.635, 5.152, 23.547], [-6.784, 2.691, 23.496], [-5.463, 0.263, 23.537]]}}, {"contact_face": "(311)", "contact_strains_percent": [-0.1, -4.2], "area_angstrom2": 105.5, "formula": "As52In48Ir99", "electron_barrier_eV": -0.55, "hole_barrier_eV": 0.8, "interface_energy_J_per_m2": 1.11, "k_mesh": [4, 2, 1], "largest_force_eV_per_angstrom": 0.1, "relaxation_settled": true, "thickest_mixed_layer_angstrom": 0.0, "contact_atoms": 99, "contact_atoms_over_3.6_angstrom_from_the_semiconductors": 63, "structure_from_the_learned_potential": {"lattice_angstrom": [[-8.638, 0.0, 0.0], [-4.319, -12.216, 0.0], [-4.488, -5.656, 39.524]], "species": ["Ir", "Ir", "Ir", "Ir", "Ir", "Ir", "Ir", "Ir", "Ir", "Ir", "Ir", "Ir", "Ir", "Ir", "Ir", "Ir", "Ir", "Ir", "Ir", "Ir", "Ir", "Ir", "Ir", "Ir", "Ir", "Ir", "Ir", "As", "As", "In", "In", "In", "In", "As", "As", "As", "As", "As", "As", "As", "In", "As", "In", "In", "In", "In", "In", "As", "As", "As", "As", "In", "In", "In", "As", "In", "As", "In", "As", "In", "As", "In", "As", "In", "As", "In", "As", "In", "As", "In", "As", "In", "As", "In", "As", "In", "As", "In", "As", "In", "As", "In", "As", "In", "As", "In", "As", "In", "As", "In", "As", "In", "As", "In", "As", "In", "As", "In", "As", "In", "As", "As", "In", "In", "As", "In", "As", "As", "In", "In", "In", "In", "As", "In", "As", "As", "As", "As", "As", "As", "As", "As", "In", "In", "In", "In", "As", "Ir", "Ir", "Ir", "Ir", "Ir", "Ir", "Ir", "Ir", "Ir", "Ir", "Ir", "Ir", "Ir", "Ir", "Ir", "Ir", "Ir", "Ir", "Ir", "Ir", "Ir", "Ir", "Ir", "Ir", "Ir", "Ir", "Ir", "Ir", "Ir", "Ir", "Ir", "Ir", "Ir", "Ir", "Ir", "Ir", "Ir", "Ir", "Ir", "Ir", "Ir", "Ir", "Ir", "Ir", "Ir", "Ir", "Ir", "Ir", "Ir", "Ir", "Ir", "Ir", "Ir", "Ir", "Ir", "Ir", "Ir", "Ir", "Ir", "Ir", "Ir", "Ir", "Ir", "Ir", "Ir", "Ir", "Ir", "Ir", "Ir", "Ir", "Ir", "Ir"], "cartesian_positions_angstrom": [[-6.942, -5.76, -16.267], [-2.605, -4.397, -16.239], [-6.917, -8.456, -16.237], [-11.237, -9.831, -16.202], [-6.919, -11.199, -16.205], [-6.945, -3.025, -16.215], [-6.922, -0.329, -16.185], [-2.608, -7.097, -16.179], [-2.591, -1.674, -16.162], [-8.911, -4.384, -15.142], [-4.557, -3.072, -15.119], [-8.873, -9.828, -15.107], [-8.893, -7.109, -15.117], [-4.564, -0.334, -15.087], [-4.562, -5.732, -15.093], [-4.563, -11.181, -15.07], [-4.536, -8.437, -15.058], [-8.876, -1.636, -15.034], [-6.516, -7.094, -13.958], [-6.518, -9.76, -13.954], [-6.588, -4.457, -13.963], [-2.19, -2.989, -13.851], [-10.837, -11.262, -13.817], [-6.423, -1.744, -13.793], [-2.21, -0.257, -13.766], [-10.763, -8.5, -13.755], [-2.166, -5.762, -13.684], [-4.111, -9.862, -12.912], [-8.986, -4.278, -12.696], [-4.329, -6.87, -12.391], [-8.539, -0.773, -12.377], [-8.661, -7.205, -12.331], [-4.302, -0.986, -12.28], [-5.757, -3.48, -12.037], [-9.812, -10.075, -12.013], [-3.244, -4.122, -11.993], [-7.298, -10.666, -11.939], [-4.305, -7.702, -9.833], [-8.7, -1.54, -9.803], [-8.589, -7.586, -9.708], [-6.488, -9.203, -9.682], [-4.32, -1.376, -9.63], [-2.257, -3.041, -9.65], [-10.726, -9.145, -9.618], [-6.47, -2.9, -9.494], [-4.306, -6.184, -7.609], [-0.013, -0.048, -7.585], [-2.174, -4.618, -7.559], [-6.443, -4.62, -7.546], [-10.827, -10.72, -7.538], [-6.44, -10.697, -7.535], [-8.626, -6.072, -7.53], [-8.62, -12.126, -7.462], [-6.478, -3.054, -5.399], [-8.638, -7.635, -5.399], [-2.16, -3.054, -5.399], [-4.319, -7.635, -5.399], [-6.478, -9.162, -5.399], [-4.319, -1.527, -5.399], [-10.797, -9.162, -5.399], [-8.638, -1.527, -5.399], [-4.319, 0.0, -3.239], [-6.478, -4.581, -3.239], [0.0, 0.0, -3.239], [-2.16, -4.581, -3.239], [-4.319, -6.108, -3.239], [-6.478, -10.689, -3.239], [-8.638, -6.108, -3.239], [-10.797, -10.689, -3.239], [-6.478, -9.162, -1.08], [-4.319, -1.527, -1.08], [-10.797, -9.162, -1.08], [-8.638, -1.527, -1.08], [-2.16, -3.054, -1.08], [-4.319, -7.635, -1.08], [-6.478, -3.054, -1.08], [-8.638, -7.635, -1.08], [-4.319, -6.108, 1.08], [-6.478, -10.689, 1.08], [-8.638, -6.108, 1.08], [-10.797, -10.689, 1.08], [-8.638, 0.0, 1.08], [-2.16, -4.581, 1.08], [-4.319, 0.0, 1.08], [-6.478, -4.581, 1.08], [-2.16, -3.054, 3.239], [-4.319, -7.635, 3.239], [-6.478, -3.054, 3.239], [-8.638, -7.635, 3.239], [-10.797, -9.162, 3.239], [-8.638, -1.527, 3.239], [-6.478, -9.162, 3.239], [-4.319, -1.527, 3.239], [-8.638, 0.0, 5.399], [-2.16, -4.581, 5.399], [-4.319, 0.0, 5.399], [-6.478, -4.581, 5.399], [-8.638, -6.108, 5.399], [-10.797, -10.689, 5.399], [-4.319, -6.108, 5.399], [-6.478, -10.689, 5.399], [-8.675, -1.628, 7.466], [-6.438, -2.975, 7.463], [-6.489, -9.137, 7.525], [-4.287, -1.514, 7.54], [-2.207, -3.098, 7.559], [-4.326, -7.641, 7.59], [-8.643, -7.637, 7.593], [-10.806, -9.195, 7.624], [-8.517, -5.861, 9.517], [-0.099, -0.092, 9.532], [-4.427, -5.986, 9.634], [-6.497, -10.704, 9.659], [-4.293, -0.095, 9.742], [-6.421, -4.218, 9.746], [-2.172, -4.606, 9.767], [-10.853, -10.889, 9.761], [-8.767, -8.847, 11.837], [-5.351, -6.99, 11.993], [-3.471, -1.471, 12.008], [-0.863, -0.858, 12.038], [-7.725, -6.129, 12.094], [-6.238, -10.077, 12.226], [-6.631, -3.26, 12.374], [-11.118, -10.43, 12.375], [-2.211, -4.213, 12.395], [-11.074, -7.319, 12.852], [-4.403, -8.663, 13.645], [-4.307, -3.199, 13.772], [-4.448, -11.474, 13.798], [-8.582, -4.65, 13.836], [-8.651, -10.118, 13.839], [-8.64, -7.395, 13.867], [-4.301, -5.921, 13.875], [-8.606, -1.967, 13.895], [-4.312, -0.52, 13.981], [-10.643, -8.723, 15.016], [-10.628, -11.412, 15.03], [-6.238, -4.6, 15.074], [-6.266, -1.89, 15.073], [-1.921, -3.277, 15.086], [-6.307, -10.06, 15.076], [-10.575, -5.98, 15.084], [-6.282, -7.334, 15.087], [-1.983, -0.577, 15.138], [-3.945, -10.046, 16.157], [-3.889, -4.607, 16.184], [-8.245, -0.556, 16.183], [-8.263, -8.706, 16.19], [-3.914, -7.339, 16.183], [-8.219, -5.972, 16.209], [-8.217, -3.284, 16.225], [-3.916, -1.934, 16.238], [-8.252, -11.4, 16.244], [-5.895, -11.406, 17.422], [-10.22, -10.059, 17.408], [-5.896, -8.698, 17.398], [-1.562, -1.921, 17.434], [-5.889, -0.557, 17.411], [-10.191, -4.622, 17.44], [-5.879, -3.278, 17.426], [-10.209, -7.336, 17.416], [-5.88, -5.977, 17.416], [-3.544, -0.565, 18.597], [-12.185, -11.408, 18.547], [-7.864, -10.053, 18.59], [-3.529, -3.264, 18.601], [-7.857, -1.917, 18.57], [-3.536, -5.973, 18.563], [-7.849, -4.631, 18.606], [-3.546, -8.688, 18.548], [-7.861, -7.345, 18.565], [-5.504, -1.913, 19.763], [-1.194, -0.563, 19.749], [-9.831, -11.41, 19.744], [-5.496, -4.627, 19.768], [-1.18, -3.272, 19.777], [-5.51, -7.334, 19.73], [-9.822, -5.99, 19.765], [-5.509, -10.046, 19.736], [-9.831, -8.699, 19.74], [-7.466, -3.271, 20.946], [-3.148, -1.91, 20.968], [-7.478, -0.554, 20.886], [-7.469, -5.985, 20.943], [-3.144, -4.631, 20.955], [-7.473, -8.689, 20.949], [-3.156, -7.344, 20.924], [-7.474, -11.406, 20.942], [-11.797, -10.05, 20.923], [-9.437, -4.639, 22.108], [-5.116, -3.265, 22.097], [-0.803, -1.908, 22.093], [-9.444, -7.341, 22.101], [-5.117, -5.996, 22.089], [-9.453, -10.052, 22.079], [-5.127, -8.683, 22.071], [-5.13, -0.542, 22.077], [-5.127, -11.419, 22.067]]}, "structure_relaxed_in_r2scan": {"lattice_angstrom": [[-8.638, 0.0, 0.0], [-4.319, -12.216, 0.0], [-4.493, -5.657, 39.53]], "species": ["Ir", "Ir", "Ir", "Ir", "Ir", "Ir", "Ir", "Ir", "Ir", "Ir", "Ir", "Ir", "Ir", "Ir", "Ir", "Ir", "Ir", "Ir", "Ir", "Ir", "Ir", "Ir", "Ir", "Ir", "Ir", "Ir", "Ir", "As", "As", "In", "In", "In", "In", "As", "As", "As", "As", "As", "As", "As", "In", "As", "In", "In", "In", "In", "In", "As", "As", "As", "As", "In", "In", "In", "As", "In", "As", "In", "As", "In", "As", "In", "As", "In", "As", "In", "As", "In", "As", "In", "As", "In", "As", "In", "As", "In", "As", "In", "As", "In", "As", "In", "As", "In", "As", "In", "As", "In", "As", "In", "As", "In", "As", "In", "As", "In", "As", "In", "As", "In", "As", "As", "In", "In", "As", "In", "As", "As", "In", "In", "In", "In", "As", "In", "As", "As", "As", "As", "As", "As", "As", "As", "In", "In", "In", "In", "As", "Ir", "Ir", "Ir", "Ir", "Ir", "Ir", "Ir", "Ir", "Ir", "Ir", "Ir", "Ir", "Ir", "Ir", "Ir", "Ir", "Ir", "Ir", "Ir", "Ir", "Ir", "Ir", "Ir", "Ir", "Ir", "Ir", "Ir", "Ir", "Ir", "Ir", "Ir", "Ir", "Ir", "Ir", "Ir", "Ir", "Ir", "Ir", "Ir", "Ir", "Ir", "Ir", "Ir", "Ir", "Ir", "Ir", "Ir", "Ir", "Ir", "Ir", "Ir", "Ir", "Ir", "Ir", "Ir", "Ir", "Ir", "Ir", "Ir", "Ir", "Ir", "Ir", "Ir", "Ir", "Ir", "Ir", "Ir", "Ir", "Ir", "Ir", "Ir", "Ir"], "cartesian_positions_angstrom": [[-6.937, -5.762, -16.234], [-2.61, -4.402, -16.243], [-6.925, -8.461, -16.219], [-11.229, -9.837, -16.224], [-6.916, -11.189, -16.203], [-6.934, -3.051, -16.225], [-6.912, -0.341, -16.164], [-2.597, -7.116, -16.188], [-2.602, -1.67, -16.185], [-8.914, -4.395, -15.135], [-4.558, -3.083, -15.131], [-8.871, -9.841, -15.118], [-8.901, -7.113, -15.099], [-4.56, -0.33, -15.091], [-4.558, -5.749, -15.098], [-4.557, -11.196, -15.087], [-4.541, -8.444, -15.082], [-8.883, -1.667, -15.083], [-6.525, -7.114, -13.95], [-6.539, -9.783, -13.954], [-6.563, -4.468, -13.967], [-2.215, -3.001, -13.874], [-10.813, -11.25, -13.829], [-6.443, -1.766, -13.82], [-2.192, -0.31, -13.811], [-10.768, -8.519, -13.79], [-2.169, -5.747, -13.669], [-4.144, -9.888, -12.936], [-8.954, -4.263, -12.69], [-4.321, -6.9, -12.423], [-8.545, -0.803, -12.4], [-8.689, -7.151, -12.318], [-4.33, -0.963, -12.317], [-5.756, -3.479, -12.018], [-9.799, -10.034, -12.002], [-3.238, -4.123, -11.983], [-7.304, -10.661, -11.906], [-4.311, -7.709, -9.838], [-8.709, -1.516, -9.79], [-8.605, -7.582, -9.688], [-6.505, -9.19, -9.706], [-4.325, -1.374, -9.646], [-2.258, -3.038, -9.672], [-10.736, -9.158, -9.628], [-6.483, -2.887, -9.5], [-4.307, -6.187, -7.631], [-0.019, -0.034, -7.592], [-2.185, -4.603, -7.552], [-6.442, -4.611, -7.536], [-10.824, -10.716, -7.522], [-6.442, -10.674, -7.533], [-8.634, -6.064, -7.546], [-8.612, -12.128, -7.488], [-6.478, -3.054, -5.399], [-8.638, -7.635, -5.399], [-2.16, -3.054, -5.399], [-4.319, -7.635, -5.399], [-6.478, -9.162, -5.399], [-4.319, -1.527, -5.399], [-10.797, -9.162, -5.399], [-8.638, -1.527, -5.399], [-4.319, 0.0, -3.239], [-6.478, -4.581, -3.239], [0.0, 0.0, -3.239], [-2.16, -4.581, -3.239], [-4.319, -6.108, -3.239], [-6.478, -10.689, -3.239], [-8.638, -6.108, -3.239], [-10.797, -10.689, -3.239], [-6.478, -9.162, -1.08], [-4.319, -1.527, -1.08], [-10.797, -9.162, -1.08], [-8.638, -1.527, -1.08], [-2.16, -3.054, -1.08], [-4.319, -7.635, -1.08], [-6.478, -3.054, -1.08], [-8.638, -7.635, -1.08], [-4.319, -6.108, 1.08], [-6.478, -10.689, 1.08], [-8.638, -6.108, 1.08], [-10.797, -10.689, 1.08], [-8.638, 0.0, 1.08], [-2.16, -4.581, 1.08], [-4.319, 0.0, 1.08], [-6.478, -4.581, 1.08], [-2.16, -3.054, 3.239], [-4.319, -7.635, 3.239], [-6.478, -3.054, 3.239], [-8.638, -7.635, 3.239], [-10.797, -9.162, 3.239], [-8.638, -1.527, 3.239], [-6.478, -9.162, 3.239], [-4.319, -1.527, 3.239], [-8.638, 0.0, 5.399], [-2.16, -4.581, 5.399], [-4.319, 0.0, 5.399], [-6.478, -4.581, 5.399], [-8.638, -6.108, 5.399], [-10.797, -10.689, 5.399], [-4.319, -6.108, 5.399], [-6.478, -10.689, 5.399], [-8.678, -1.632, 7.446], [-6.434, -2.978, 7.482], [-6.483, -9.132, 7.548], [-4.28, -1.51, 7.52], [-2.208, -3.106, 7.581], [-4.319, -7.63, 7.581], [-8.646, -7.629, 7.587], [-10.807, -9.207, 7.653], [-8.517, -5.85, 9.528], [-0.08, -0.11, 9.534], [-4.437, -6.003, 9.671], [-6.48, -10.717, 9.65], [-4.286, -0.103, 9.741], [-6.422, -4.205, 9.759], [-2.185, -4.612, 9.769], [-10.847, -10.9, 9.766], [-8.759, -8.828, 11.846], [-5.378, -7.043, 11.981], [-3.487, -1.468, 11.985], [-0.847, -0.836, 12.025], [-7.727, -6.12, 12.086], [-6.255, -10.103, 12.241], [-6.633, -3.218, 12.416], [-11.077, -10.452, 12.406], [-2.219, -4.219, 12.415], [-11.067, -7.327, 12.897], [-4.422, -8.658, 13.676], [-4.307, -3.198, 13.785], [-4.44, -11.471, 13.81], [-8.598, -4.637, 13.843], [-8.636, -10.12, 13.854], [-8.62, -7.388, 13.88], [-4.323, -5.934, 13.874], [-8.621, -1.963, 13.904], [-4.308, -0.519, 13.969], [-10.638, -8.725, 15.046], [-10.622, -11.425, 15.05], [-6.248, -4.61, 15.076], [-6.266, -1.895, 15.074], [-1.936, -3.273, 15.1], [-6.303, -10.055, 15.086], [-10.585, -5.97, 15.102], [-6.293, -7.33, 15.11], [-1.988, -0.577, 15.12], [-3.949, -10.052, 16.155], [-3.905, -4.605, 16.168], [-8.254, -0.559, 16.177], [-8.261, -8.696, 16.198], [-3.927, -7.323, 16.2], [-8.223, -5.959, 16.204], [-8.223, -3.258, 16.21], [-3.922, -1.92, 16.228], [-8.256, -11.398, 16.226], [-5.895, -11.418, 17.418], [-10.218, -10.052, 17.414], [-5.895, -8.704, 17.404], [-1.56, -1.916, 17.43], [-5.892, -0.554, 17.416], [-10.201, -4.618, 17.43], [-5.885, -3.274, 17.421], [-10.202, -7.338, 17.434], [-5.88, -5.969, 17.42], [-3.549, -0.573, 18.601], [-12.186, -11.414, 18.555], [-7.861, -10.067, 18.59], [-3.537, -3.266, 18.593], [-7.853, -1.918, 18.587], [-3.54, -5.982, 18.567], [-7.855, -4.643, 18.594], [-3.545, -8.699, 18.561], [-7.858, -7.348, 18.578], [-5.509, -1.919, 19.764], [-1.198, -0.557, 19.748], [-9.835, -11.414, 19.745], [-5.503, -4.632, 19.769], [-1.19, -3.272, 19.772], [-5.506, -7.346, 19.735], [-9.83, -5.99, 19.767], [-5.511, -10.053, 19.76], [-9.832, -8.694, 19.753], [-7.481, -3.28, 20.925], [-3.156, -1.913, 20.965], [-7.483, -0.561, 20.903], [-7.476, -5.987, 20.945], [-3.157, -4.635, 20.956], [-7.484, -8.701, 20.941], [-3.162, -7.344, 20.928], [-7.482, -11.411, 20.944], [-11.8, -10.057, 20.917], [-9.445, -4.646, 22.104], [-5.135, -3.273, 22.092], [-0.804, -1.916, 22.097], [-9.448, -7.354, 22.107], [-5.126, -6.001, 22.098], [-9.459, -10.066, 22.088], [-5.137, -8.689, 22.08], [-5.139, -0.55, 22.089], [-5.136, -11.431, 22.076]]}}], "notes_on_the_results": {"notes": ["at electron barriers under 0.11 eV the Fermi level is inside r²SCAN's own conduction band, whose electrons may hold the barrier up", "the search could add or remove atoms at the chemical potentials given, as if from a reservoir, and the interface energy includes what that gained; had the two crystals been their only source, with pure elements left over, the same cells would give 1.13 J/m², or less if those elements reacted in turn"]}, "run_times": ["structure search with the learned potential PET-MAD, 8 runs (149 to 212 atoms): 549 to 1,389 s each on 16 vCPUs (AMD EPYC, Intel Xeon).", "r²SCAN relaxation in our DFT code, 2 runs (195 to 199 atoms): 240 to 287 s each on 60 vCPUs (AMD EPYC).", "r²SCAN single point in our DFT code (195 atoms): 630 s on 60 vCPUs (AMD EPYC).", "r²SCAN relaxation in our DFT code, 2 runs (149 to 153 atoms): 351 to 466 s each on 16 vCPUs (AMD EPYC, Intel Xeon).", "r²SCAN single point in our DFT code, 2 runs (153 to 199 atoms): 241 to 258 s each on 60 vCPUs (AMD EPYC).", "r²SCAN single point in our DFT code (149 atoms): 301 s on 16 vCPUs (AMD EPYC)."]}